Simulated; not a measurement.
{"formula": "Ti5VIr6", "space_group": "Immm", "property": "magnetic moments under pressure", "method": {"name": "r²SCAN, from cells of slightly less and more volume with the shape and atoms relaxed, at 0 K", "program": "dft", "known_error": "In our tests of r²SCAN on three strongly magnetic metals, the net moment's fall with pressure was within 12% of the measured one in two of them, but three times too small in YFe₂, and in 29 crystals whose d ln m/d ln V was 1 or more, another meta-GGA found no magnetic order in half, and typically differed by a factor of two in the rest."}, "notes": ["The values leave out spin–orbit coupling.", "The remaining notes are on the crystal's structure and ground state.", "r²SCAN can give a metal moments that are too large, or that the real one lacks, and can choose the wrong order."], "values": {"log_moment_slope_with_log_volume": 1.99, "hydrostatic_bulk_modulus_GPa": 244}, "structure": {"cell": {"a": 4.162, "b": 6.963, "c": 12.205}, "sites": [["Ti", "2a", 0, 0, 0], ["Ti", "4i", 0, 0, 0.3567], ["Ti", "4j", 0.5, 0, 0.1832], ["V", "2d", 0.5, 0, 0.5], ["Ir", "4h", 0, 0.2806, 0.5], ["Ir", "8l", 0, 0.2328, 0.1669]], "relaxed_in": "r²SCAN", "starting_structure": "a calculated one from the Alexandria database"}, "ground_state": {"method": "r²SCAN", "program": "dft", "energy_above_hull_meV_per_atom": 0, "magnetic_order": "antiferromagnetic"}, "notes_on_the_results": {"notes": ["With 2% less and more volume (steps of 0.02 in ln V), and the shape and atoms relaxed, in the same magnetic order, the pressure changes by +5.10 and −4.66 GPa, which is a bulk modulus of 244 GPa. Each 1% of volume changes a by 0.36%, b by 0.29% and c by 0.35%.", "The integral of the spin density's size, which is 0.18 μB per atom, changes by −4.01% when squeezed and by +3.95% when stretched, so d ln m/d ln V is 1.99."]}, "run_times": {"this_property": ["r²SCAN relaxation in a fixed cell, 7 runs (24 atoms, 240 k-points, spin-polarised): from 87 s to 4.6 min (both of those: 4 steps) on 16 vCPUs, summing to 20 min."]}}